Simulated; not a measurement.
{"formula": "C5H5ClN2", "space_group": "P2_1/c", "property": "effective masses", "method": {"name": "r²SCAN+rVV10 without spin–orbit coupling or phonons, as the bare bands' conductivity masses, averaged over each edge's carriers at 300 K", "program": "The DFT code and BoltzTraP2 26.3.1"}, "notes": ["A carrier's mass is the harmonic mean over directions.", "The distance to the next band is the least at one k-point, among the states within 0.1 eV of the edge.", "Coordinates of k are in the reciprocal axes of the conventional cell.", "The remaining notes are on the crystal's structure and ground state.", "In a crystal of molecules, the gap in r²SCAN+rVV10 was typically 35 to 45% narrower than by G₀W₀ in our tests."], "caution": "Some of these results are doubtful; see the notes after them.", "structure": {"cell": {"a": 11.05, "b": 5.149, "c": 9.64, "beta": 89.87}, "sites": [["C", "4e", 0.1497, 0.2624, 0.2693], ["C", "4e", 0.1796, 0.5788, 0.9223], ["C", "4e", 0.2694, 0.2652, 0.2266], ["C", "4e", 0.3038, 0.5808, 0.886], ["C", "4e", 0.3485, 0.0895, 0.2888], ["H", "4e", 0.0466, 0.7098, 0.0523], ["H", "4e", 0.0846, 0.1012, 0.7266], ["H", "4e", 0.1854, 0.6257, 0.5637], ["H", "4e", 0.3015, 0.0971, 0.6502], ["H", "4e", 0.4439, 0.0867, 0.2628], ["N", "4e", 0.1056, 0.0971, 0.3637], ["N", "4e", 0.1314, 0.7469, 0.0141], ["Cl", "4e", 0.4001, 0.7066, 0.4711]], "relaxed_in": "r²SCAN+rVV10", "starting_structure": "a measured one from the Crystallography Open Database"}, "values": {"electron_mass_mₑ": 2.8, "electron_masses_by_direction_mₑ": {"along b": 1.4, "at 8° from c": 4.3, "at 8° from the normal to the bc plane": 7.8}, "electron_density_of_states_mass_mₑ": 4.3, "effective_density_of_conduction_states_at_300_K_per_cm3": 2.2e+20, "conduction_bottom_at": "near k = (0.47, 0.46, 0)", "distance_to_the_next_conduction_band_eV": 0.0, "hole_mass_mₑ": 3.3, "hole_masses_by_direction_mₑ": {"along c": 1.5, "along b": 5.8, "along a": 12}, "hole_density_of_states_mass_mₑ": 3.8, "effective_density_of_valence_states_at_300_K_per_cm3": 1.9e+20, "valence_top_at": "zone-boundary point k = (0.5, 0, 0)", "distance_to_the_next_valence_band_eV": 0.01}, "ground_state": {"method": "r²SCAN+rVV10", "program": "dft", "energy_above_hull_meV_per_atom": 277, "magnetic_order": "none"}, "notes_on_the_results": {"notes": ["The remaining notes are on the crystal's structure and ground state.", "Its volume ends 8% smaller than in the measured structure from which it began. The calculation leaves out thermal and zero-point expansion."], "on_the_method": {"known_error": "We have no test on crystals of molecules or on bands as narrow as its holes', whose masses depend strongly on the functional, and whose real carriers often hop as small polarons."}}, "run_times": {"this_property": ["r²SCAN+rVV10 single point with band energies, 6 runs (52 atoms, 16 k-points): from 7 s (bands at 1 k-point) to 45 s (bands at 320 k-points) on 16 vCPUs (AMD EPYC), summing to 2.8 min.", "BoltzTraP2, band interpolation and Boltzmann transport (52 atoms, 8 bands, 483 irreducible k-points): 4 s on 4 vCPUs (AMD EPYC).", "Together these used 46 vCPU-minutes."]}}